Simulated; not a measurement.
{"formula": "Sc2MnCo3", "space_group": "P6_3/mmc", "property": "electric field gradients and quadrupole couplings", "method": {"name": "r²SCAN", "program": "dft", "known_error": "In our tests on 74 crystals, none a known magnet or with a U, 83 quadrupole couplings lay typically 10% from the measured ones, but small ones can be far off, and in four salts with nearly degenerate d orbitals Fe's Mössbauer splittings were mostly 1.6 to 3 times too large."}, "notes": ["The gradients are for atoms at rest. Vzz is the tensor's principal value of largest size. A coupling is the size of eQVzz/h, for the isotope's tabulated quadrupole moment Q (Stone, IAEA, INDC(NDS)-0833, 2021).", "The gradients are those of the magnetic state, whose order, uneven filling of the orbitals or slight distortion can give a site a gradient or an asymmetry that the structure's symmetry forbids. Where it makes a site's atoms differ, the largest is given. An NQR line leaves out the hyperfine field of that order, which would split it.", "The remaining notes are on the crystal's structure and ground state.", "r²SCAN puts the magnetic metals Cr, Fe and Co too low in energy beside many of their compounds, so one that has been made can seem unstable, most of all where that element is among its competing phases.", "r²SCAN can give a metal moments that are too large, or that the real one lacks, and can choose the wrong order."], "caution": "Some of these results are doubtful; see the notes after them.", "structure": {"cell": {"a": 4.933, "c": 8.185}, "sites": [["Sc", "4f", "1/3", "2/3", 0.0639], ["Mn", "2a", 0, 0, 0], ["Co", "6h", 0.8298, 0.6596, 0.25]], "relaxed_in": "r²SCAN", "starting_structure": "a calculated one from the Open Quantum Materials Database"}, "values": {"sites": {"Sc": {"Vzz_1e21_V_per_m2": 0.49, "asymmetry": 0.0, "Vzz_axis": "along c (towards a neighbouring Sc)", "isotope": "45Sc", "quadrupole_coupling_size_MHz": 2.63, "highest_NQR_line_MHz": 0.563}, "Mn": {"Vzz_1e21_V_per_m2": -5.6, "asymmetry": 0.0, "isotope": "55Mn", "quadrupole_coupling_size_MHz": 44.7, "highest_NQR_line_MHz": 13.4}, "Co": {"Vzz_1e21_V_per_m2": 2.6, "asymmetry": 0.55, "isotope": "59Co", "quadrupole_coupling_size_MHz": 26.4, "highest_NQR_line_MHz": 5.49}}}, "ground_state": {"method": "r²SCAN", "program": "dft", "energy_above_hull_meV_per_atom": 29, "magnetic_order": "ferromagnetic"}, "notes_on_the_results": {"notes": ["At Mn and Co, a coarser mesh of k-points may change the gradient by up to a quarter, or by 0.04 × 10²¹ V/m² where it is small.", "The remaining notes are on the crystal's structure and ground state.", "The crystal lies 29 meV per atom above another structure of this formula, one from our own calculations in space group C2/c."]}, "run_times": {"this_property": ["r²SCAN single point with electric field gradients, 2 runs (12 atoms, spin-polarised): 25 s (600 k-points) and 75 s (1,352 k-points) on 16 vCPUs (AMD EPYC)."]}}